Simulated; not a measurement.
{"what": "Modifying a surface, as before an etch: H replaced by I, on Si(111), with one H on each top Si atom", "coverage": "1 exchange in the cell, which is 0.9 per nm², or 1/9 for each (1×1) cell of the unreconstructed face", "series": "The coverage changes, through 1, 3, 6 and 9 in the cell.", "method": "Plane-wave PAW DFT in our DFT code, with a smooth cutoff centred on 570 eV, a Γ-centred 3×3 mesh, a dipole correction, and Gaussian smearing of 0.02 eV, extrapolated to zero. Slabs and gases were relaxed in r²SCAN+rVV10. RPBE, rev-vdW-DF2 and HSE06 are single points on the r²SCAN+rVV10 structures and lattice, and of those only rev-vdW-DF2 has dispersion. The cell keeps the untreated lattice, so a modified layer can be strained. Energies have no zero-point, thermal or spin–orbit terms, and none is a barrier. Each slab's energy had a search for lower electronic states, spin-polarised ones included (a lighter one in HSE06). Each gas is the lowest of a few shapes, in each functional's own lowest spin, which needn't be the measured ground state.", "starting_surface": "H₁₈Si₅₄, over 115.2 Å². The slab was cut from the bulk crystal, with 3 bilayers and an H-capped back. The lowest bilayer and its H are held.", "search": "Basin hopping with short anneals, on the learned potentials PET-MAD-XS and PET-MAD-S (1.6), which have no spin, tried 4,668 structures, with the added atoms on the surface, in its bonds and beneath it. The lowest structures on like materials and with other added elements were also tried here, first on a learned potential. The surface's own atoms could move, but none was added or lost beyond the exchange, which fixes only the net composition. A structure didn't count if a molecule had come off (but for a hydride that hydrogen bonds hold), if two like added atoms had bonded, if one lay among the held atoms, or if it stood over 6 Å above the starting top. DFT calculated 2 of them and relaxed 1, with PET-MAD-S choosing the optimiser's steps. The lowest in this cell needn't be the real surface's form, nor one that it can reach.", "known_errors": "This kind's check against measurements passed for structures, and missed for energies and levels. In r²SCAN+rVV10, 25 bond lengths of adatoms on metals, Si and Ge were off by a mean 1.3% (0.03 Å), and the commonest site was right in all 30 layers, though for I on Ni(100) the lowest structure was a rebuilt one, and not the measured overlayer. It overbound H, O, Cl and I on metals by a mean 12% of the bond to the free atom (0.41 eV in 14 cases, against a mark of 8%), and by 28% in the four with a halogen. On those 14, rev-vdW-DF2 erred by 12% and RPBE by 5%. They take the lowest calculated coverage, which can be below the measured one. In r²SCAN+rVV10, eight changes of a work function, ionisation energy or electron affinity were off by a mean 38% (0.51 eV, against a mark of 25%), and 11 of 12 measured signs were right. The largest error was 87% (2.6 eV), for O on diamond, where the search found a rebuilt layer that the real surface needn't have. No binding energy was checked on a semiconductor. Against nine measured enthalpies of reactions among main-group gases, the bare electronic energies were off by a mean 2% (0.16 eV) in r²SCAN+rVV10, 8% in RPBE, 5% in rev-vdW-DF2 and 2% in HSE06. Against four of tungsten's fluorides, which also lack spin–orbit coupling, r²SCAN+rVV10 overbound by a mean 7% (0.9 eV). Removal energies haven't been checked against measurements, and aren't etch rates. They can jump by several eV between coverages, with how well the hole heals. Of about 1,600 whose remaining atoms another calculation also reached, a fifth were over 10% lower with the rest in its lowest known form. RPBE's removal energies can be far below the others'. In one test each on Si, TiN and HfO₂, relaxing the slabs in RPBE at its own volume raised them by 1, 5 and 19% (up to 0.65 eV), which closed under a fifth of that difference. A second search, twice as hard and from another seed, ended over 0.05 eV a cell above or below the first in 3 of 78 plain overlayers, and in 33 of 76 rebuilt layers. Those 33 differed by a median 3% of the mean reaction energy (0.04 eV), and four by over 10%. On the same structures and one k-point, VASP differed from our DFT code by a mean 0.7% in both 173 reaction energies (0.01 eV) and 100 removal energies (0.03 eV).", "lowest_structure_in_r²SCAN+rVV10": "The added atoms lie on the surface, and break none of its back bonds.", "reaction_energies_eV (negative is downhill)": [{"reaction": "H(surface) + HI(g) → I(surface) + H₂(g)", "mean_from_the_starting_surface": {"r²SCAN+rVV10": -1.01, "RPBE": -0.68, "rev-vdW-DF2": -1.0, "HSE06": -0.75}, "methods_on_its_sign": "they agree"}, {"reaction": "H(surface) + 1/2 I₂(g) → I(surface) + 1/2 H₂(g)", "mean_from_the_starting_surface": {"r²SCAN+rVV10": -1.05, "RPBE": -0.71, "rev-vdW-DF2": -1.01, "HSE06": -0.83}, "methods_on_its_sign": "they agree"}], "taking_off_an_atom": {"about": "The energy to take one atom of the surface into the gas, alone or with ligands from within 5 Å. PET-MAD-S ranked up to 12 unlike atoms that have enough within that reach, mostly with only their own and the nearest others, and DFT relaxed what the easiest of those left behind. That had no further search, so each value is an upper bound on its reaction's energy in this cell. A lone atom was taken from a modified site. Bonds and moves are net changes, since a like atom can drop into the hole. Only these products were tried.", "from_this_surface": [{"leaves_as": "SiI(g)", "its_unpaired_electrons_in_r²SCAN+rVV10": 1, "energy_eV": {"r²SCAN+rVV10": 6.47, "RPBE": 5.17, "rev-vdW-DF2": 5.89, "HSE06": 6.31}, "methods_on_the_sign": "they agree", "bonds_cut": {"Si–Si": 3}, "its_ligands": "It had 1 of its 1 ligand already.", "atoms_tried": 3, "largest_move_of_the_rest_Å": 0.13, "doubts": ["Some of these results are doubtful; see the notes after them."], "notes_on_the_results": {"doubts": ["It has little or no gap in r²SCAN+rVV10, and the mesh was chosen for a slab with one."]}}], "from_the_starting_surface": [{"leaves_as": "SiH(g)", "its_unpaired_electrons_in_r²SCAN+rVV10": 1, "energy_eV": {"r²SCAN+rVV10": 6.97, "RPBE": 5.94, "rev-vdW-DF2": 6.39, "HSE06": 6.96}, "methods_on_the_sign": "they agree", "bonds_cut": {"Si–Si": 3}, "its_ligands": "It had 1 of its 1 ligand already.", "atoms_tried": 2, "largest_move_of_the_rest_Å": 0.11, "doubts": ["Some of these results are doubtful; see the notes after them."], "notes_on_the_results": {"doubts": ["It has little or no gap in r²SCAN+rVV10, and the mesh was chosen for a slab with one."]}}]}, "the_modified_layer": {"about": "All in r²SCAN+rVV10, as means over each group. For the surface's own atoms, two numbers are the values before and after the modification. Bonds are judged by distance. A back bond joins two of the starting surface's atoms, other than H and terminal groups, and counts as broken once it's 25% longer or another atom has gone into it. ICOHP (more negative for a stronger covalent bond, and not a bond energy) and the bond order ICOBI come from our DFT code's own, still provisional projection, and compare only between bonds of the same elements. Bader's charges are left out where their basins are in doubt. Löwdin's depend on the projection, and show only trends.", "added_atoms": [{"atoms": "1 I, bonded to 1 Si", "height_over_those_Å": 2.48, "Bader_charge_e": -0.55, "Löwdin_charge_e": -0.12, "I–Si": {"length_Å": 2.484, "ICOHP_eV": -5.14, "ICOBI": 0.91}}], "lowest_and_highest_added_atom_over_the_starting_top_Å": [0.93, 0.93], "mean_distance_to_the_nearest_like_added_atom_Å": {"I": 11.53}, "the_surface's_atoms": [{"atoms": "1 Si, bonded to 1 I of the added atoms", "rise_Å": -0.06, "Bader_charge_e": [0.67, 0.29], "change_of_Löwdin_charge_e": 0.04, "back_bonds_an_atom": {"before": 3.0, "kept": 3.0}, "kept_back_bonds": {"to": "Si", "length_Å": [2.346, 2.344], "ICOHP_eV": [-5.55, -5.55], "ICOBI": [0.938, 0.915]}}], "broken_back_bonds_in_the_cell": 0}, "levels_eV": {"about": "The edges are the highest filled and lowest empty levels on the mesh, from the vacuum over the top face. The whole slab's are often states of its untreated back. They are a thin slab's, which may be surface states, and aren't the bulk's ionisation energy or electron affinity.", "edges": {"r²SCAN+rVV10": {"before": {"whole_slab": [-4.92, -3.63]}, "after": {"whole_slab": [-5.09, -3.81]}}, "HSE06": {"before": {"whole_slab": [-5.15, -3.44]}, "after": {"whole_slab": [-5.34, -3.63]}}}, "rise_of_the_vacuum_level_over_the_held_atoms'_potential": {"r²SCAN+rVV10": 0.17, "RPBE": 0.16, "rev-vdW-DF2": 0.16, "HSE06": 0.19}}, "other_structures": {"others_that_r²SCAN+rVV10_relaxed_to_within_0.01_to_0.2_eV_a_cell": 0}, "structure": {"about": "Relaxed in r²SCAN+rVV10, in Cartesian Å, and without its 45 deepest atoms.", "cell": [[11.531, 0.0, 0.0], [-5.766, 9.986, 0.0], [0.0, 0.0, 30.0]], "added": ["I -1.92 7.77 12.95"], "others": ["H 1.91 1.11 12.03", "H 7.69 4.43 12.03", "H 0.00 4.43 12.03", "H 1.93 7.77 12.03", "H 5.76 7.77 12.03", "H 5.77 1.11 12.03", "H 3.84 4.44 12.03", "H 9.61 1.11 12.03", "Si 1.92 1.11 10.54", "Si 1.92 7.77 10.54", "Si 7.68 4.44 10.54", "Si 5.76 7.77 10.54", "Si 0.00 4.44 10.54", "Si 5.76 1.11 10.54", "Si 3.84 4.44 10.53", "Si 9.61 1.11 10.53", "Si -1.92 7.77 10.47", "Si 1.92 5.55 9.77", "Si 3.84 2.22 9.77", "Si 5.76 5.55 9.77", "Si 0.00 2.22 9.77", "Si 7.69 2.22 9.77", "Si 3.84 8.88 9.77", "Si -1.92 5.53 9.76", "Si -3.86 8.89 9.76", "Si 0.01 8.89 9.76"]}, "run_times": ["r²SCAN+rVV10 relaxation of the starting surface in our DFT code, with other functionals' single points (72 atoms): 305 s on 16 vCPUs (AMD EPYC).", "r²SCAN+rVV10 relaxations of a gas in our DFT code, with other functionals' single points, 5 runs (2 atoms): 29 to 686 s each on 8 vCPUs (AMD EPYC).", "relaxations with the treatment undone, on the learned potential PET-MAD-S (1.6): 97 s on 16 vCPUs (AMD EPYC).", "r²SCAN+rVV10 relaxations of the surfaces that products leave behind, in our DFT code, with other functionals' single points, 2 runs (70 atoms): 1,516 to 1,946 s each on 16 vCPUs (AMD EPYC).", "HSE06 single points in our DFT code, from r²SCAN+rVV10's states (70 atoms): 48 s on one H200.", "a look for atoms to remove, on the learned potential PET-MAD-S (1.6), 2 runs: 21 to 32 s each on 16 vCPUs (AMD EPYC 9755, Intel Xeon).", "basin hopping on the learned potentials PET-MAD-XS and PET-MAD-S (1.6), 2 runs (72 atoms): 574 to 847 s each on 16 vCPUs (AMD EPYC).", "r²SCAN+rVV10 relaxations of a coverage's candidates in our DFT code, with other functionals' single points (72 atoms): 437 s on 16 vCPUs (AMD EPYC).", "relaxations with a learned potential, and not DFT, 2 runs (72 atoms): 1 s each on one shared H100.", "HSE06 single points in our DFT code, from r²SCAN+rVV10's states (70 atoms): 65 s on one H100."]}